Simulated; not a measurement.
{"formula": "Au3AlSn2", "space_group": "Pm", "property": "Mössbauer parameters", "of": {"nucleus": "119Sn"}, "method": {"name": "r²SCAN", "program": "dft", "known_error": "In our tests its isomer shifts missed 27 measured ones by 0.12 mm/s on average, and its splittings were typically a quarter off, and too large for tin(II)."}, "notes": ["The parameters are for atoms at rest. Velocities are for the γ ray of 23.87 keV. The splitting has the sign of eQVzz, for the excited level's tabulated quadrupole moment Q of −132 mb (Stone, IAEA, INDC(NDS)-0833, 2021). A site's number counts its element's sites in the structure's order.", "The isomer shift is against CaSnO₃ or SnO₂, from the density at the nucleus by a straight line that is fitted to the measured shifts of 27 sites. How well it ranks similar crystals hasn't been tested.", "Spin–orbit coupling is left out, which can move the gradients at and beside Au and Sn. In our tests it moved some heavy elements' by next to nothing, and Bi's in Bi₂Se₃ by over half.", "Where the asymmetry is near 1, the signs and Vzz's axis say little."], "structure": {"cell": {"a": 4.182, "b": 3.797, "c": 7.706, "beta": 93.67}, "sites": [["Au", "1a", 0, 0, 0], ["Au", "1a", 0.4294, 0, 0.7266], ["Au", "1b", 0.6362, 0.5, 0.4762], ["Al", "1b", 0.9932, 0.5, 0.7588], ["Sn", "1a", 0.0953, 0, 0.3795], ["Sn", "1b", 0.5291, 0.5, 0.1041]], "relaxed_in": "r²SCAN", "starting_structure": "a calculated one from the Alexandria database"}, "values": {"sites": {"Sn1": {"isomer_shift_mm_per_s": 2.52, "quadrupole_splitting_mm_per_s": -0.15, "Vzz_1e21_V_per_m2": 1.66, "asymmetry": 0.88, "Vzz_axis": "along b"}, "Sn2": {"isomer_shift_mm_per_s": 2.64, "quadrupole_splitting_mm_per_s": 0.46, "Vzz_1e21_V_per_m2": 4.82, "asymmetry": 0.98}}, "mean_isomer_shift_mm_per_s": 2.58}, "ground_state": {"method": "r²SCAN", "program": "dft", "energy_above_hull_meV_per_atom": 87, "magnetic_order": "none"}, "notes_on_the_results": {"notes": ["At Sn1, a coarser mesh of k-points changes the quadrupole splitting by 0.02 mm/s.", "At Sn2 the asymmetry is so near 1 that the quadrupole splitting and Vzz have no sign.", "By Löwdin's projections, Sn1's valence shell holds 1.70 s and 2.56 p electrons, of which the p orbital along the axis of Vzz holds 0.82 electrons, and the two across it 0.87 each on average; Sn2's valence shell holds 1.70 s and 2.54 p electrons, of which the p orbital along the axis of Vzz holds 0.82 electrons, and the two across it 0.86 each on average. These counts move charge from anions to cations, so they compare only between sites with like neighbours, and to about 0.03 electron. In our tests an imbalance of under 0.2 electron followed the gradient poorly. In a few test crystals an s electron was worth about +3.6 mm/s of shift, and a p electron −0.4."]}, "run_times": {"this_property": ["r²SCAN single point with electric field gradients, 2 runs (6 atoms): 22 s (1,452 k-points) and 37 s (3,240 k-points) on 16 vCPUs (AMD EPYC).", "r²SCAN single point (6 atoms, 720 k-points): 35 s on 4 vCPUs (AMD EPYC).", "Together these used 18 vCPU-minutes."]}}